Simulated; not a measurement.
{"formula": "BaCoO3", "space_group": "P6_3/mmc", "property": "band gap and magnetic moments under pressure", "method": {"name": "r²SCAN+U (U = 2.3 eV on Co), from cells of slightly less and more volume with the shape and atoms relaxed, at 0 K", "program": "dft", "known_error": "In our tests of r²SCAN on nine mostly stiff crystals without moments, the gap's dE/d ln V was on average 1.0 eV from the measured one and its dE/dP 7 meV per GPa, though a soft crystal's error per GPa can be many times that, and those tests say nothing of a magnet's slopes."}, "notes": ["The remaining notes are on the crystal's structure and ground state.", "In our tests on oxides, the gap in r²SCAN with a U missed measured ones by 0.5 eV on average, and was about as often too wide as too narrow.", "r²SCAN+U can choose the wrong magnetic order, or give one to a crystal that really has none."], "caution": "Some of these results are doubtful; see the notes after them.", "values": {"gap_slope_with_pressure_meV_per_GPa": -31.5, "gap_slope_with_log_volume_eV": 2.99, "least_direct_gap_slope_with_log_volume_eV": 0.76, "log_moment_slope_with_log_volume": 0.96, "hydrostatic_bulk_modulus_GPa": 94.9}, "structure": {"cell": {"a": 5.668, "c": 4.76}, "sites": [["Ba", "2c", "1/3", "2/3", 0.25], ["Co", "2a", 0, 0, 0], ["O", "6h", 0.8523, 0.7046, 0.25]], "relaxed_in": "r²SCAN+U (U = 2.3 eV on Co)", "starting_structure": "a calculated one from the Materials Project"}, "ground_state": {"method": "r²SCAN+U", "program": "dft", "energy_above_hull_meV_per_atom": 0, "band_gap_eV": 1.35, "magnetic_order": "ferromagnetic", "kind_of_order_is_decided_in_this_method": false}, "notes_on_the_results": {"notes": ["With 2% less and more volume (steps of 0.02 in ln V), and the shape and atoms relaxed, in the same magnetic order, the pressure changes by +1.99 and −1.81 GPa, which is a bulk modulus of 94.9 GPa. Each 1% of volume changes a by 0.37% and c by 0.27%.", "The r²SCAN+U gap changes by −61 meV when squeezed and by +58 meV when stretched, so dE/d ln V is 2.99 eV and dE/dP is −31.5 meV per GPa.", "The least direct gap changes by −16 meV when squeezed and by +15 meV when stretched, so its dE/d ln V is 0.76 eV and its dE/dP is −8.0 meV per GPa.", "The integral of the spin density's size, which is 0.26 μB per atom, changes by −1.90% when squeezed and by +1.95% when stretched, so d ln m/d ln V is 0.96. The net moment doesn't change.", "Its elastic constants didn't settle whether the structure is mechanically stable, and these results are for it with its symmetry kept.", "A slope of under 1 eV in the volume is within the method's error, so even its sign is unsure.", "The remaining notes are on the crystal's structure and ground state.", "The magnetic order is undecided, since the lowest states are too close to rank with confidence.", "The gap depends on the order: in r²SCAN+U and on the same k-points, another state, with opposed spins and no net moment, has a gap that is 0.05 eV wider."]}, "run_times": {"this_property": ["r²SCAN+U relaxation in a fixed cell, 6 runs (10 atoms, 288 k-points, spin-polarised): from 8 s (1 step) to 60 s (4 steps) on 16 vCPUs (AMD EPYC), summing to 2.3 min.", "r²SCAN+U single point with band energies, 3 runs (10 atoms, 288 k-points, spin-polarised): from 11 s (bands at 56 k-points) to 14 s (bands at 53 k-points) on 16 vCPUs (AMD EPYC), summing to 37 s.", "Together these used 47 vCPU-minutes."]}}